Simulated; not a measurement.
{"property": "capture of carriers at a defect's level", "host": "β-Ga₂O₃", "formula": "Ga2O3", "space_group": "C2/m", "defect": "Fe on a site of Ga next to S on a site of O", "symbol": "Fe_Ga–S_O", "level": "(0/-1)", "lies_on": "site 1 of O's 3 kinds (3 Ga at a mean 1.91 Å in the crystal) and site 2 of Ga's 2 kinds (6 O at a mean 2.00 Å in the crystal)", "series": ["Capture at the levels of Fe_Ga–S_O in β-Ga₂O₃", "Capture at the (0/-1) level of Fe_Ga in β-Ga₂O₃, alone and with a neighbouring defect", "Capture at the (0/-1) level of S_O in β-Ga₂O₃, alone and with a neighbouring defect"], "method": "Every value is calculated by DFT, and not measured, in our plane-wave PAW DFT code. Each is under its method's name: the screened hybrid HSE06; DD-r²SCAN, which is r²SCAN with a share of 1/ε∞ = 0.265 of unscreened exact exchange; the middle-range hybrid HISS; or plain r²SCAN, whose gap is too narrow. The cell has 170 sites, on r²SCAN's lattice, with one mean-value k-point and smooth cutoffs centred on 510 eV (HSE06 and HISS) and 540 eV (DD-r²SCAN and r²SCAN). Each charge's start came from a search of many sites, shapes and spins in r²SCAN and HSE06, on an earlier build. HSE06 relaxed those starts. To find two states that a downhill path joins, one charge's structure is then given the other charge and relaxed. Each method relaxed both states at those spins, and followed each along the line through the minima, with closed shells kept unpolarised. Lower electronic states were searched for at both minima's structures, and not at the other points. The points take a looser SCF tolerance than the default, which moved a test's energy by under 0.2 meV. Where the carrier leaves its orbital on the defect, the difference of the two curves is extended as a straight line. Levels have Kumagai and Oba's correction (Phys. Rev. B 89, 195205), and count from that method's own band edges. The ions beyond the cell are added, as a second vibration that a point charge displaces, to the relaxation energies, Huang–Rhys factors, light, barriers and cross-sections. Cross-sections follow Alkauskas, Yan and Van de Walle (Phys. Rev. B 90, 075202), on each method's anharmonic curves. All take HSE06's electron–phonon coupling with the bands within 26 meV of the edge, uncorrected for the cell's charge, and a point charge's Sommerfeld factor at HSE06's harmonic mean mass. That analysis is by our own code. There is no spin–orbit coupling, dispersion term, vibrational entropy or narrowing of the gap by vibrations.", "lab_check": {"result": "This kind missed most of the marks that were set before it was compared with measurements. Only its levels passed. The figures are HSE06's, mostly for Si, Ge and GaN, and no gate oxide or silicon nitride was checked.", "levels": "Passed in HSE06 and DD-r²SCAN, and missed in the other two. 55 of 57 were found, and missed by 0.13 eV on average (10% of the gap), and by up to 0.67. DD-r²SCAN's missed by 0.13, HISS's by 0.18 and r²SCAN's by 0.28. Differences within a host missed by 0.14 eV, which is 90% of their mean size, though those over 0.2 eV had the right sign in 93% of pairs. The only three in oxides (Ga₂O₃ and ZnO) were all about 0.4 eV too shallow (34 to 71% of their depth). HSE06's gaps of GaN and AlN are 8% too narrow, and the other hybrids' 5 to 16% too wide. Oxides' gaps may be further off.", "relaxation_energies": "Missed. 20 were too large by 0.17 eV on average (53% of the measured mean), as an offset and not a factor, and the other hybrids' were larger still. In GaN about 0.07 eV of that comes from how the measured ones are defined. Changes within a host were good to 28%, and those over 0.1 eV had the right sign in 96% of pairs. Ten phonon energies were 37% too low, largely as they leave out the ions beyond the cell.", "light": "Missed. All 16 energies were too low, by 0.45 eV on average (17%; DD-r²SCAN's missed by 12% and HISS's by 11%) and by up to 1.3 in ZnO, though changes over 0.2 eV within a host all had the right sign. Ten widths in GaN were within 11% on average, but their order was unreliable.", "cross_sections": "Missed badly. 30 of 44 got a value. The 16 that release under three times their relaxation energy were off by a median factor of 10, and by up to 10⁵. The other 14 were off by a median factor of about 6,000, and by up to 10¹⁰ or more, nearly all too low, as were all 7 at attractive centres.", "barriers": "Missed. The cross-sections' own had a value for only 11, which missed by 0.02 eV on average, or as much as their size. Of the 16 classical barriers on the curves, 8 were under 0.1 eV, and the rest were 0.12 to 2.3 eV. So a high barrier or a small cross-section here doesn't show that the real capture is slow."}, "known_error": "A random sample, of 69 levels of 25 defects, was repeated in HSE06 in a cell about twice as large, at one k-point. In gaps over 2 eV the levels moved by 0.3% of the gap on average, the relaxation energies by 1.5% of their mean and the barriers by 5% of theirs. In narrower gaps those were 1.3%, 7% and 27%, the last mostly in a few cases. Cross-sections typically moved under twofold, but at worst by over 10⁵ (in Ge). By the later, fuller set of those repeats, about one in nine distances between the minima, and one in seven Huang–Rhys factors, moved by 10% or more. Searching 26 crossings in all coordinates changed their barriers by about 20% of their mean, and lowered 5 by over 0.1 eV. In a small cell, VASP's HSE06 repeated 172 sums of the two relaxation energies to 0.3% of their mean in the wider gaps, and to 0.5% in the narrower. In one more it ended in another electronic state, and was 55% higher. A barrier that rests on an extended curve is rough. Searching 61 defects again, with three times the random moves, found a lower state at 7 of their 183 stable charges (4%).", "definitions": "Q is the mass-weighted distance along the straight line from the higher charge's minimum (x = 0) to the lower's (x = 1). A charge's relaxation energy is its energy at the other's structure above its own minimum. Its phonon energy is from the cell's curvature along Q about that minimum, and its Huang–Rhys factor counts the phonons in its relaxation. A barrier on the curves is the least classical energy at which the two states meet, with the carrier at its band's edge. Tunnelling or a crossing off the line can make a real activation energy far lower, and a repulsive centre's field adds to it. Marcus's is (released − λ)²/4λ, for the mean relaxation energy λ, where the two are within twofold. A capture is inverted if it releases more than the final charge's relaxation energy. Light's energies are vertical ones, between the level and that band's edge. They're given where they lie in the gap and both charges keep the carrier on the defect, and don't show that it glows. A width is at half height, for a Gaussian. It takes one vibration along the line for all those in the cell, and so is narrower than they would give wherever soft and stiff ones both take part. A cross-section is for direct capture by many phonons alone, into one final structure, and is the coefficient over √(3kT/m), with the density-of-states mass. It leaves out capture through excited or hydrogen-like states, other vibrations, Auger capture and light, so a real one can be far larger. The carrier is taken to be in its band, though many oxides trap holes by themselves. A host's atom between the sites, with an empty site beside it, has sometimes just swung aside by about 1 Å, with its bonds whole. A small v is a vacancy.", "notes_with_values_in_HSE06_unless_they_name_another_method": ["In this host HSE06 traps a hole with no defect, about 0.24 eV from its band's edge. So a defect binds one only by as much as its level is deeper than that."], "band_gap_eV": {"HSE06": 4.21, "DD-r²SCAN": 5.54, "HISS": 5.39, "r²SCAN": 3.02}, "level_above_valence_band_eV": {"HSE06": 3.58, "DD-r²SCAN": 4.38, "HISS": 3.92, "r²SCAN": 2.99}, "distance_between_the_minima_u½Å": {"HSE06": 1.42, "DD-r²SCAN": 1.47, "HISS": 1.48, "r²SCAN": 1.33}, "longest_move_of_an_atom_Å": {"HSE06": 0.13, "DD-r²SCAN": 0.13, "HISS": 0.13, "r²SCAN": 0.12}, "part_of_each_relaxation_energy_from_ions_beyond_the_cell_eV": 0.3, "states": [{"charge": 0, "net_spin_μB": 5, "structure_in_HSE06": "One Fe lies on a 6-fold site of Ga, with 5 O at 1.94 to 2.15 Å and 1 S at 2.31 Å. One S lies 0.44 Å from a 3-fold site of O, with 2 Ga at 2.18 to 2.29 Å, 1 Fe at 2.31 Å and 1 O at 2.82 Å. Those two atoms are 2.31 Å apart.", "relaxation_energy_eV": {"HSE06": 0.82, "DD-r²SCAN": 0.88, "HISS": 0.9, "r²SCAN": 0.71}, "phonon_energy_meV": {"HSE06": 48, "DD-r²SCAN": 49, "HISS": 50, "r²SCAN": 45}, "Huang_Rhys_factor": {"HSE06": 15.0, "DD-r²SCAN": 16.0, "HISS": 16.0, "r²SCAN": 13.0}}, {"charge": -1, "net_spin_μB": 4, "structure_in_HSE06": "One Fe lies on a 6-fold site of Ga, with 5 O at 1.99 to 2.25 Å and 1 S at 2.31 Å. One S lies 0.47 Å from a 3-fold site of O, with 2 Ga at 2.16 to 2.26 Å and 1 Fe at 2.31 Å. Those two atoms are 2.31 Å apart.", "relaxation_is_a_rough_one_from_an_extended_curve_in": "r²SCAN", "relaxation_energy_eV": {"HSE06": 0.81, "DD-r²SCAN": 0.87, "HISS": 0.89, "r²SCAN": 0.63}, "phonon_energy_meV": {"HSE06": 45, "DD-r²SCAN": 46, "HISS": 46, "r²SCAN": 42}, "Huang_Rhys_factor": {"HSE06": 15.0, "DD-r²SCAN": 16.0, "HISS": 16.0, "r²SCAN": 12.0}}], "electron_capture": {"reaction": "Fe_Ga–S_O(0) + e⁻ → Fe_Ga–S_O(-1)", "centre": "neutral", "energy_released_eV": {"HSE06": 0.63, "DD-r²SCAN": 1.16, "HISS": 1.47, "r²SCAN": 0.03}, "barrier_on_the_curves_eV": {"HSE06": 0.01, "DD-r²SCAN": 0.03}, "Marcus's_barrier_eV": {"HSE06": 0.01, "DD-r²SCAN": 0.02, "HISS": 0.09, "r²SCAN": 0.15}, "emitted_light_eV": {"DD-r²SCAN": 0.29, "HISS": 0.58}, "absorbed_light_that_frees_the_carrier_eV": {"HSE06": 1.45, "DD-r²SCAN": 2.04, "HISS": 2.37, "r²SCAN": 0.74}, "direct_multiphonon_cross_section_at_300_K_cm²": {"HSE06": 7.4e-17, "DD-r²SCAN": 7e-17, "HISS": 1.5e-17, "r²SCAN": 2.6e-19}, "its_range_among_the_hybrids_in_decades": 0.7, "in_HSE06": {"coupling_eV_per_u½Å": 0.0065, "coupling_taken_at": "Fe_Ga–S_O(-1)", "Sommerfeld_factor_at_300_K": 1.0, "coefficient_at_300_K_cm³_per_s": 1.7e-09, "cross_section_cm²": {"150 K": 1.1e-16, "450 K": 5.5e-17}, "its_activation_energy_near_300_K_eV": -0.02}}, "hole_capture": {"reaction": "Fe_Ga–S_O(-1) + h⁺ → Fe_Ga–S_O(0)", "centre": "attractive", "energy_released_eV": {"HSE06": 3.58, "DD-r²SCAN": 4.38, "HISS": 3.92, "r²SCAN": 2.99}, "barrier_on_the_curves_eV": {"DD-r²SCAN": "over 2.5", "HISS": "over 2.5"}, "Marcus's_barrier_eV": {"HSE06": 2.36, "DD-r²SCAN": "over 2.5", "HISS": "over 2.5", "r²SCAN": 2.0}, "emitted_light_eV": {"HSE06": 2.76, "DD-r²SCAN": 3.5, "HISS": 3.02, "r²SCAN": 2.28}, "its_width_at_0_K_eV": {"HSE06": 0.51, "DD-r²SCAN": 0.53, "HISS": 0.54, "r²SCAN": 0.48}, "absorbed_light_that_frees_the_carrier_eV": {"DD-r²SCAN": 5.25, "HISS": 4.81}, "doubts_on_the_cross_section": "In HSE06 the capture releases over three times its relaxation energy, where one vibration gives far too little, and other routes usually take over. An attractive centre often captures much faster through its hydrogen-like states.", "direct_multiphonon_cross_section_at_300_K_cm²": {"HSE06": "under 1e-24", "DD-r²SCAN": "under 1e-24", "HISS": "under 1e-24", "r²SCAN": "under 1e-24"}, "in_HSE06": {"coupling_eV_per_u½Å": 0.0098, "coupling_taken_at": "Fe_Ga–S_O(0)", "Sommerfeld_factor_at_300_K": 28.0}}, "agreement_between_methods": {"the_level_lies": {"in the gap's upper half": "HSE06, DD-r²SCAN, HISS and r²SCAN"}, "the_lower_barrier_on_the_curves_is": {"the electron's": "HSE06, DD-r²SCAN, HISS and r²SCAN"}, "the_electron's_capture_is": {"not inverted": "HSE06 and r²SCAN", "inverted": "DD-r²SCAN and HISS"}, "the_hole's_capture_is": {"inverted": "HSE06, DD-r²SCAN, HISS and r²SCAN"}, "range_of_λ_among_the_hybrids_as_percent_of_its_mean": 10}, "atoms_in_HSE06": {"orbital_that_takes_the_carrier": "By Löwdin's projections at x = 0.5 and one k-point, which can make like atoms differ, it has 93% on Fe1 (mostly d), and 0% on the half of the atoms that is furthest from the defect.", "bonds_and_near_distances_that_change_most_Å_from_0_to_-1": ["O2–Fe1 1.970 → 2.089", "O5–Fe1 2.148 → 2.255", "O3–Fe1 2.007 → 2.113", "Ga2–O5 2.099 → 2.027", "Ga3–O3 2.100 → 2.033", "O4–Fe1 2.098 → 2.150"], "columns": "atom | place at x = 0, in Å from the defect's middle | move to x = 1, in Å | moments at x = 0 and 1, in μB | Bader charges likewise", "nearest_atoms": ["Fe1 | -0.42 0.82 0.69 | 0.00 -0.03 -0.02 | 4.17 3.58 | 1.87 1.41", "S1 | 0.42 -0.82 -0.69 | 0.03 -0.04 0.01 | 0.13 0.06 | -1.00 -1.04", "O1 | -2.30 0.71 0.23 | -0.05 0.00 -0.01 | 0.12 0.07 | -1.32 -1.35", "O2 | -0.04 2.29 -0.57 | 0.09 0.09 -0.04 | 0.14 0.05 | -1.32 -1.34", "O3 | -0.53 2.30 2.05 | 0.02 0.09 0.01 | 0.10 0.04 | -1.34 -1.35", "O4 | 1.57 0.77 1.36 | 0.04 -0.01 0.04 | 0.09 0.05 | -1.34 -1.35", "O5 | -0.52 -0.84 2.04 | 0.01 -0.11 0.05 | 0.07 0.04 | -1.35 -1.35", "Ga1 | -0.57 -0.81 -2.63 | 0.02 0.00 0.04 | 0.01 0.01 | 1.84 1.83", "Ga2 | -0.40 -2.44 0.70 | -0.01 0.01 0.02 | 0.01 0.00 | 1.95 1.94", "Ga3 | -0.36 3.80 0.59 | 0.01 -0.02 0.00 | 0.01 0.00 | 2.05 2.05"]}, "curves_in_HSE06": {"columns": "x | Q in u½Å | the cell's energy in eV above its own minimum, of Fe_Ga–S_O(0) | of Fe_Ga–S_O(-1). Brackets mark a point that the curve leaves out, as one charge's electrons are changing their state there or before it, and a dash one that wasn't obtained.", "points": ["-2.04 | -2.90 | 2.614 | –", "-1.53 | -2.17 | 1.413 | –", "-1.02 | -1.45 | 0.612 | (1.954)", "-0.51 | -0.72 | 0.148 | 1.182", "0.00 | 0.00 | 0.000 | 0.508", "0.25 | 0.36 | 0.034 | 0.283", "0.50 | 0.71 | 0.134 | 0.125", "0.75 | 1.07 | 0.297 | 0.031", "1.00 | 1.42 | 0.520 | 0.000", "1.53 | 2.18 | 1.182 | 0.135", "2.13 | 3.02 | 2.204 | 0.590", "2.75 | 3.91 | 3.562 | 1.390", "3.42 | 4.86 | 5.315 | 2.589"]}, "host_crystal": {"primitive_cell_Å": ["0.0000 3.0398 0.0000", "-1.3888 0.0000 5.6410", "6.1283 -1.5199 0.0022"], "supercell_matrix": [[-2, -2, -1], [-4, 1, 0], [1, -1, -2]], "nearest_image_Å": 12.6, "means_over_directions_in_r²SCAN": {"optical_permittivity": 3.78, "static_permittivity": 11.0, "mean_longitudinal_optical_phonon_meV": 80}, "masses_of_one_band_and_valley_in_HSE06": {"electron": {"density_of_states": 0.27, "harmonic_mean": 0.27}, "hole": {"density_of_states": 3.7, "harmonic_mean": 3.6}}}, "run_times": ["HSE06 relaxation and search for lower electronic states in our DFT code, 3 runs (170 atoms): 33 to 50 s each on one H100.", "HSE06 in our DFT code: both charges' relaxations, the points of both curves, and the searches for lower electronic states (170 atoms): 370 s on one H100.", "HSE06 relaxation of the perfect supercell, and band edges in the primitive cell, in our DFT code (170 atoms): 19 s on one H200.", "HSE06 electron–phonon couplings with the band edges in our DFT code (170 atoms): 238 s on one H100.", "DD-r²SCAN in our DFT code: both charges' relaxations, the points of both curves, and the searches for lower electronic states (170 atoms): 483 s on one H100.", "DD-r²SCAN relaxation of the perfect supercell, and band edges in the primitive cell, in our DFT code (170 atoms): 17 s on one H200.", "HISS in our DFT code: both charges' relaxations, the points of both curves, and the searches for lower electronic states (170 atoms): 394 s on one H100.", "HISS relaxation of the perfect supercell, and band edges in the primitive cell, in our DFT code (170 atoms): 51 s on one H200.", "r²SCAN in our DFT code: both charges' relaxations, the points of both curves, and the searches for lower electronic states (170 atoms): 1,573 s on 32 vCPUs (Intel Xeon 6975P-C).", "r²SCAN relaxation of the perfect supercell, and band edges in the primitive cell, in our DFT code (170 atoms): 20 s on 32 vCPUs (AMD EPYC)."]}